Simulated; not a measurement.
{"formula": "SnGeAsP", "space_group": "P3m1", "property": "electric field gradients and quadrupole couplings", "method": {"name": "r²SCAN+rVV10", "program": "dft", "known_error": "In our tests on 74 crystals, 83 quadrupole couplings of various elements lay typically 10% from the measured ones, and within 25% four times in five, though small ones can be far off."}, "notes": ["The gradients are for atoms at rest. Vzz is the tensor's principal value of largest size. A coupling is the size of eQVzz/h, for the isotope's tabulated quadrupole moment Q (Stone, IAEA, INDC(NDS)-0833, 2021).", "Spin–orbit coupling is left out, which can move the gradients at and beside Sn. In our tests it moved some heavy elements' by next to nothing, and Bi's in Bi₂Se₃ by over half."], "caution": "Some of these results are doubtful; see the notes after them.", "values": {"sites": {"Sn": {"Vzz_1e21_V_per_m2": -0.6, "asymmetry": 0.0}, "Ge": {"Vzz_1e21_V_per_m2": -4.33, "asymmetry": 0.0, "isotope": "73Ge", "quadrupole_coupling_size_MHz": 20.5, "highest_NQR_line_MHz": 3.42}, "As": {"Vzz_1e21_V_per_m2": -3.08, "asymmetry": 0.0, "Vzz_axis": "along c", "isotope": "75As", "quadrupole_coupling_size_MHz": 23.1, "highest_NQR_line_MHz": 11.6}, "P": {"Vzz_1e21_V_per_m2": 3.12, "asymmetry": 0.0}}}, "structure": {"cell": {"a": 3.989, "c": 6.895}, "sites": [["Sn", "1a", 0, 0, 0], ["Ge", "1b", "1/3", "2/3", 0.489], ["As", "1c", "2/3", "1/3", 0.1819], ["P", "1a", 0, 0, 0.6364]], "relaxed_in": "r²SCAN+rVV10", "starting_structure": "a calculated one from the Alexandria database"}, "ground_state": {"method": "r²SCAN+rVV10", "program": "dft", "energy_above_hull_meV_per_atom": 105, "magnetic_order": "none"}, "notes_on_the_results": {"notes": ["By Löwdin's projections, As's p orbital along the axis of Vzz holds 1.24 electrons, and the two across it 1.14 each on average. These counts move charge from anions to cations, so they compare only between sites with like neighbours, and to about 0.03 electron. In our tests an imbalance of under 0.2 electron followed the gradient poorly.", "At Sn, Ge and P, a coarser mesh of k-points may change the gradient by up to a quarter, or by 0.04 × 10²¹ V/m² where it is small.", "The remaining notes are on the crystal's structure and ground state.", "The ground state's bands, in r²SCAN+rVV10, touch or overlap only slightly, and that functional can close a real gap."]}, "run_times": {"this_property": ["r²SCAN+rVV10 single point with electric field gradients, 2 runs (4 atoms): 14 s (4,356 k-points) and 25 s (12,288 k-points) on 16 vCPUs (AMD EPYC).", "r²SCAN+rVV10 single point (4 atoms, 2,890 k-points): 40 s on 4 vCPUs (AMD EPYC).", "Together these used 13 vCPU-minutes."]}}